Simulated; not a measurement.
{"formula": "Gd1.75Bi0.25Sn2O7", "space_group": "Fd-3m", "property": "random alloy", "of": {"alloy": "(Gd1-xBix)2Sn2O7", "x": 0.125}, "method": {"name": "r²SCAN on a special quasirandom cell of 88 atoms, at 0 K and without the entropy of mixing; the gap is HSE06's without spin–orbit coupling, from that cell's highest filled level to its lowest empty one", "program": "The DFT code, and icet 4.0 for the arrangement", "known_error": "In our tests on crystals other than halides to which it gave 4 to 6 eV, HSE06 missed 14 measured band gaps by 0.4 eV on average, nearly always too narrow, and 28 edges of absorption by as much, either way."}, "notes": ["The gap is that of one small arrangement, whose outermost levels may lie on a few atoms, so it can differ in a larger cell.", "In our tests two codes' mixing energies differed by up to 1.3 meV per atom, which here would be 0.07 eV in the interaction parameter.", "r²SCAN can choose the wrong magnetic order for an end member, or give one to a crystal that really has none.", "Spin–orbit coupling is left out, which may narrow the gap.", "The cell holds only 2 Bi atoms, so it is a rough stand-in for a random alloy.", "The distances are means over each shared site's 8 nearest atoms."], "caution": "Some of these results are doubtful; see the notes after them.", "values": {"band_gap_eV": 4.5, "mixing_energy_meV_per_atom": -1.0, "interaction_parameter_eV_per_shared_site": -0.052, "formation_energy_eV_per_atom": -2.654, "net_spin_moment_μB_per_atom": 0.0, "mean_sizes_of_spin_moments_in_atomic_spheres_μB": {"Gd": 6.85}, "density_g_per_cm3": 7.77, "volume_Å3_per_atom": 13.15, "volume_above_vegards_law_percent": 0.0, "mean_nearest_neighbour_distances_Å": {"Gd–O": 2.47, "Bi–O": 2.52}}, "structure": {"origin_choice": 2, "cell": {"a": 10.498}, "sites": [[{"Gd": 0.875, "Bi": 0.125}, "16c", 0, 0, 0], ["Sn", "16d", 0.5, 0.5, 0.5], ["O", "8a", 0.125, 0.125, 0.125], ["O", "48f", 0.4151, 0.125, 0.125]], "relaxed_in": "r²SCAN", "starting_structure": "one between the relaxed Gd2Sn2O7 and Bi2Sn2O7, both begun in the structure of Gd2Sn2O7, which is a calculated one from the Materials Project"}, "ground_state": {"method": "r²SCAN", "program": "dft", "energy_above_hull_meV_per_atom": 2}, "notes_on_the_results": {"notes": ["By a learned potential, Bi2Sn2O7 would distort in this structure and gain 13 meV per atom. Its energy and volume leave that out, while the alloy's cell was free to distort, so the mixing energy may be too low, and the departure from Vegard's law may be the distortion's.", "Among measured and predicted phases the hull is of Gd2Sn2O7 (Fd-3m) and Bi2Sn2O7 (Cc), and lies 3 meV per atom below the end members in this structure, from which the mixing energy is taken.", "The cell's spins were started in the antiferromagnetic order that was found for Gd2Sn2O7. No other start was tried, so a lower state may exist, and a real alloy's spins may be disordered. The mixing energy is taken from each end member's own lowest state, which for Bi2Sn2O7 has no moments.", "The structure is the supercell's average, in Gd2Sn2O7's symmetry, and the atoms lie up to 0.16 Å from its sites. A learned potential took the relaxation's first steps, and DFT finished it.", "The formation energy is relative to ferromagnetic hcp Gd, rhombohedral Bi, grey Sn and O₂ molecules."]}, "run_times": {"this_property": ["r²SCAN single point, 8 runs (22 atoms, spin-polarised): from 6 s (3×3×3 k-mesh, light settings) to 40 s (5×5×5 k-mesh) on 4 vCPUs, summing to 2.2 min.", "r²SCAN single point, 2 runs (44 atoms, 32 k-points, spin-polarised, light settings): 14 to 15 s each on 16 vCPUs (AMD EPYC).", "r²SCAN relaxation (22 atoms, 3×3×3 k-mesh, spin-polarised, 5 steps): 15 s on 4 vCPUs (Intel Xeon 6975P-C).", "r²SCAN single point with band energies (22 atoms, 5×5×5 k-mesh, bands at 51 k-points, spin-polarised): 4 s on one H100 GPU.", "r²SCAN single point with band energies, 2 runs (22 atoms, spin-polarised): 25 s (3×3×3 k-mesh, bands at 10 k-points) and 68 s (5×5×5 k-mesh, bands at 4 k-points) on 4 vCPUs (Intel Xeon).", "r²SCAN+SOC single point with band energies (22 atoms, 3×3×3 k-mesh, bands at 10 k-points): 99 s on 16 vCPUs (AMD EPYC).", "The learned potential PET-MAD, first guess at the structure, which DFT may not use (22 atoms): 11 s on 4 vCPUs (AMD EPYC).", "r²SCAN single point, 3 runs (22 atoms): from 10 s (3×3×3 k-mesh, spin-polarised) to 17 s (4×4×4 k-mesh, spin-polarised) on 4 vCPUs (AMD EPYC), summing to 37 s.", "r²SCAN single point (88 atoms, 45 k-points, spin-polarised): 5.0 min on 16 vCPUs (AMD EPYC).", "r²SCAN relaxation, 3 runs (22 atoms, 3×3×3 k-mesh): from 7 s (2 steps) to 11 s (6 steps) on 4 vCPUs (AMD EPYC), summing to 29 s.", "r²SCAN relaxation (88 atoms, 12 k-points, spin-polarised, 5 steps): 2.9 min on 16 vCPUs (AMD EPYC).", "r²SCAN single point with band energies, 3 runs (22 atoms, 3×3×3 k-mesh): from 7 s (bands at 6 k-points) to 13 s (bands at 21 k-points) on 4 vCPUs (AMD EPYC), summing to 28 s.", "r²SCAN single point with band energies, 2 runs (88 atoms, 45 k-points, spin-polarised): 5.3 min (bands at 14 k-points) and 6.3 min (bands at 37 k-points) on 16 vCPUs (AMD EPYC).", "The learned potential PET-OMat, relaxations of the shaken end members, with the choice of their supercell (88 atoms): 42 s on 4 vCPUs (Intel Xeon).", "icet and the learned potential PET-OMat, search for a special quasirandom structure, and its relaxation to start DFT from (88 atoms): 54 s on 4 vCPUs (AMD EPYC).", "HSE06 single point (88 atoms, 8 k-points, spin-polarised): 4.5 min on 32 vCPUs (AMD EPYC).", "Together these used 8.6 vCPU-hours and 4 s of an H100.", "Of these, the runs added for a random alloy's supercell (methods run: r²SCAN, a learned potential, HSE06) used 8.2 vCPU-hours and 4 s of an H100.", "A calculation may also rest on runs that weren't added for it.", "Its runs, timed or not, include those on its pure end members."]}}